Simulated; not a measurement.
{"step": "Mo(PhEt)2* + O* → Mo(cyclo[C(CHCH3)CHCHCHCHCH])(PhEt)* + OH*", "covered_by": "O*, 8 in the cell, or 4.6 a nm²", "abbreviations": {"PhEt": "ethylbenzene, C8H10"}, "face": "Mo(110)", "about": "Part of a network of reactions for the thermal atomic layer deposition of Mo on itself. The slab was cut from the crystal at rev-vdW-DF2's lattice (a = 3.149 Å), and is 6.7 Å thick, with its lowest 50% of atoms held. In rev-vdW-DF2's tests of this slab with Cl, CO and an adatom, a finer k-mesh than the energies' moved an energy of adsorption by up to 0.03 eV (1.5%), a wider cell (where the site was the same) by 0.02 eV (0.8%), and more held layers by 0.02 eV (0.9%), where the percentages are of those energies' mean size. ", "method": "Plane-wave PAW DFT in our DFT code. rev-vdW-DF2 made the structures and vibrations, from starts that learned potentials proposed, and r²SCAN+rVV10, optB88-vdW and RPBE are single points on those structures. optB88-vdW is close kin to rev-vdW-DF2, so their agreement shows little. RPBE has no dispersion, so it binds large fragments too weakly, to the slab and to each other. A star marks what is adsorbed. Energies are electronic, with no zero-point energy unless they say so. PET-MAD ran with D3 dispersion. The slab is Mo100, with its lowest 50 atoms held, in a cell of 1.75 nm² by 27.5 Å, with a dipole correction. Its k-mesh is 2×2 shifted for structures and 3×3 for energies, which are extrapolated from a Gaussian smearing of 0.2 eV. Each energy had a search for lower electronic states. rev-vdW-DF2's also tested for a magnet, and the other methods have spin only where it found one. In a bond or a structure the slab's atoms are marked (s) and the layer's (l), and z is from the slab's highest atom under the layer alone. Atoms count as bonded within 1.22 times the sum of their covalent radii plus 0.1 Å, and hollows of different stacking aren't told apart. Wavenumbers are with the slab held still, so by the reduced mass the stretch of a bond to one of its atoms is too low, by up to about half where that atom is much the lighter. The layer is held still too, so the stretch of a heavy atom's bond to one of its light atoms can be several times too low. The layer's copies are spectators, and whatever the equation names is added to them. Every structure has that same count, which stay whole on the slab but are arranged anew, and its energy is taken against the layer alone, as its own search arranged it, which needn't be the lowest way. What is added can squeeze the spectators into the rest of a small cell, which can cost more than on a wide face at this coverage. Only a metal atom that is added, bare or in a complex, may bond to spectators, and not if one of its ligands is their like. Any other bond to one counts as another species, and so as another step. Whether such a layer would form, or last at a process's temperature, isn't tested here. Each reactant and product is at its lowest found, in a cell of its own with the whole layer. But Mo(PhEt)2* was sought by landing the free molecule, so a lower form may lie behind a barrier. A path may pass through such a form, and the values still count from the given one.", "the_layer_alone_in_rev-vdW-DF2": {"copies_by_their_bonds": {"O to 3 Mo": 8}}, "search": "The learned potential PET-MAD began 18 scans and 40 guesses with the bonds half made, tried tops in 64 further arrangements of the spectators, and refined the lowest. DFT tried 3 of its lowest paths, and a lower one may exist. Moves between sites, of the spectators too, are taken to be faster than the step.", "known_errors": ["Against 15 barriers of small molecules on Ru, Rh, Ir and NiAl, derived from measurements (three are those of functionals that match molecular beams, one of them RPBE), the mean absolute error was 0.41 eV (46% of the mean size) in rev-vdW-DF2, 0.50 (55%) in r²SCAN+rVV10, 0.35 (39%) in optB88-vdW and 0.16 (18%) in RPBE. On average rev-vdW-DF2 put the 7 from the gas 0.56 eV (77%) too low, the 5 splittings on the surface 0.29 eV (31%) too low and the 3 recombinations 0.28 eV (22%) too high. In rev-vdW-DF2, 29 differences between them of over 0.2 eV (0.87 on average) were 58% off, and 86% had the right sign. So rev-vdW-DF2 missed our pass mark (0.2 eV and 25%, with differences under 50% off and 85% right in sign). RPBE met it. Trends between faces are barely tested. No measured case had a halogen, a precursor or a large ligand, or was on Mo or a silicide.", "In all 26 whole reactions that were checked against tabulated enthalpies (of metal halides, carbonyls and RuO₄), all four methods put the way from the gaseous precursor to the film too far uphill, by a mean 1.6 to 1.9 eV a molecule (47% to 57% of the mean size). Their spread doesn't show this error, and how it's shared among the steps is unknown.", "That check is of clean faces. Among spectators only two values were checked, water's binding among O on Ru and CO's barrier to burning among O on Rh (with 0.44 of a layer, against the measured 0.5), and the mean absolute error was 0.18 eV (20% of the mean size) in rev-vdW-DF2, 0.33 (37%) in r²SCAN+rVV10, 0.18 (21%) in optB88-vdW and 0.27 (30%) in RPBE. These are too few for a pass.", "A lower arrangement may exist. A fragment that is no step's reactant has seldom had such a start.", "Of 161 random states and tops on covered faces, a search twice as long from another seed found one lower by over 0.1 eV for 29 (18%), by 1.12 eV at most, and only a higher one for 25. It found one for 1 of the 2 that had none.", "In 14 random cases with no spin in the narrower cells, VASP's r²SCAN+rVV10 gave the saddles' heights over their two ends within 0.008 eV of this program's on average (1.0% of their mean size), and 0.04 eV at worst."], "outcome": "The top is a saddle that was converged on DFT's forces, with a negative curvature along its mode. DFT relaxations from its two sides gave the structures before and after it. Those could stop at 0.05 eV/Å, so either may be a shelf and no true minimum.", "top_above_the_reactants_eV": {"covered": {"rev-vdW-DF2": 1.59, "r²SCAN+rVV10": 1.65, "optB88-vdW": 1.7, "RPBE": 1.77, "range": "0.18 eV, 11% of their mean size (0.11 eV without RPBE)"}, "clean": {"rev-vdW-DF2": 1.31, "r²SCAN+rVV10": 1.37, "optB88-vdW": 1.42, "RPBE": 1.42}}, "rise_of_the_top_from_the_clean_face_eV": {"rev-vdW-DF2": 0.79, "r²SCAN+rVV10": 0.79, "optB88-vdW": 0.74, "RPBE": 1.0, "range": "0.26 eV, 31% of their mean size (0.05 eV without RPBE)", "signs": "agree"}, "rates": {"about": "By transition-state theory, at kT/h over the highest in free energy of the top and the two sides, with no tunnelling, diffusion or count of equivalent paths. Where two fragments meet, a constant is per site, and is to be multiplied by both coverages. The adsorbate's atoms vibrate harmonically on a rigid slab, with imaginary modes and those under 50 cm⁻¹ raised to that, which understates the entropy of what is loosely bound. They leave out the layer's own vibrations and the entropy of its arrangements. The products apart have no energy here, so no rise to them is counted.", "°C": [200, 300, 400], "forward": {"rev-vdW-DF2_zero_point_change_to_the_top_eV": -0.18, "rev-vdW-DF2_prefactor_over_the_top_at_300_°C_per_s": "3.0e+12", "log10_rate_constant_per_s": {"rev-vdW-DF2": [-2.6, 0.1, 2.0], "r²SCAN+rVV10": [-3.2, -0.4, 1.6], "optB88-vdW": [-3.7, -0.9, 1.2], "RPBE": [-4.4, -1.4, 0.7], "range": [1.8, 1.5, 1.3], "range_without_RPBE": [1.1, 1.0, 0.8]}}}, "in_rev-vdW-DF2": {"apart": {"Mo(PhEt)2*": "C to 1 Mo (×3); C to 3 Mo; H to 1 Mo", "O*": "O to 3 Mo"}, "along_the_path": {"before": {"eV_against_the_top_on_the_structures_mesh": -1.42, "parting_C24–H26_Å": 1.11, "forming_H26–O38_Å": 2.83, "bonded": "C to 1 Mo (×4); C to 3 Mo; O to 3 Mo"}, "top": {"eV_against_the_top_on_the_structures_mesh": 0.0, "parting_C24–H26_Å": 1.5, "forming_H26–O38_Å": 1.2, "bonded": "C to 1 Mo (×6); H to 1 Mo; C to 3 Mo; O to 3 Mo"}, "after": {"eV_against_the_top_on_the_structures_mesh": -0.94, "parting_C24–H26_Å": 3.45, "forming_H26–O38_Å": 0.98, "bonded": "C to 2 Mo (×2); C to 1 Mo (×4); C to 3 Mo; O to 3 Mo"}}, "at_the_top": {"bonds_to_the_slab_Å": {"C24–Mo(s)": [2.52], "H26–Mo(s)": [1.98], "C27–Mo(s)": [2.47], "C28–Mo(s)": [2.49], "C30–Mo(s)": [2.24], "C32–Mo(s)": [2.45, 2.58, 2.59], "C34–Mo(s)": [2.31], "C36–Mo(s)": [2.51], "O38–Mo(s)": [2.09, 2.1, 2.23]}, "own_bonds_Å": {"C2–C6": 1.53, "Mo1–C9": 2.27, "C6–C9": 1.51, "Mo1–C10": 2.3, "C9–C10": 1.42, "Mo1–C12": 2.25, "C10–C12": 1.42, "Mo1–C14": 2.25, "C12–C14": 1.44, "Mo1–C16": 2.3, "C14–C16": 1.42, "Mo1–C18": 2.25, "C9–C18": 1.45, "C16–C18": 1.42, "C20–C24": 1.53, "Mo1–C27": 2.35, "C24–C27": 1.51, "Mo1–C28": 2.37, "C27–C28": 1.47, "Mo1–C30": 2.21, "C28–C30": 1.47, "Mo1–C32": 2.49, "C30–C32": 1.5, "Mo1–C34": 2.28, "C32–C34": 1.5, "Mo1–C36": 2.27, "C27–C36": 1.46, "C34–C36": 1.48, "H26–O38": 1.2}, "bader_charge_e": -1.57, "bader_charges_e": {"Mo1": 1.12, "C2": 0.04, "C6": 0.07, "C9": -0.11, "C10": -0.11, "C12": -0.14, "C14": -0.13, "C16": -0.1, "C18": -0.14, "C20": 0.02, "C24": -0.27, "C27": -0.18, "C28": -0.26, "C30": -0.32, "C32": -0.32, "C34": -0.33, "C36": -0.24, "O38": -1.12}, "work_function_eV": {"the_layer_alone": 5.01, "with_it": 3.9}, "wavenumbers_cm-1": "1245i 24 40 49 66 76 90 104 112 138 174 184 191 210 217 229 243 263 289 309 325 335 345 357 367 373 383 402 426 440 461 471 508 515 527 531 548 604 610 620 691 712 735 758 766 781 801 807 820 832 865 873 896 901 912 919 954 958 973 977 1006 1020 1042 1045 1055 1061 1064 1078 1109 1124 1136 1174 1180 1227 1239 1257 1271 1285 1295 1316 1318 1354 1363 1366 1371 1383 1419 1424 1424 1426 1434 1444 1450 1475 1610 2809 2848 2900 2906 2940 2951 2953 2957 2998 3016 3017 3028 3056 3064 3073 3084 3088 3096 3098", "to_the_nearest_spectators_Å": ["H37–O(l) 2.58", "O38–O(l) 2.77", "H31–O(l) 2.84"], "structure_Å": "Mo1 0.00 0.00 3.93; C2 -3.83 -0.38 4.59; H3 -3.69 -1.44 4.85; H4 -3.54 -0.26 3.53; H5 -4.90 -0.17 4.66; C6 -3.03 0.55 5.50; H7 -3.43 0.47 6.53; H8 -3.21 1.60 5.19; C9 -1.54 0.32 5.57; C10 -0.64 1.42 5.62; H11 -1.04 2.43 5.50; C12 0.77 1.23 5.65; H13 1.44 2.09 5.63; C14 1.30 -0.10 5.77; H15 2.38 -0.26 5.81; C16 0.41 -1.20 5.86; H17 0.80 -2.21 5.94; C18 -0.99 -1.01 5.68; H19 -1.65 -1.88 5.68; C20 3.06 -2.43 3.15; H21 2.61 -3.27 2.59; H22 4.13 -2.68 3.27; H23 2.60 -2.42 4.16; C24 2.89 -1.09 2.45; H25 3.31 -0.31 3.13; H26 4.18 -0.62 1.85; C27 1.47 -0.64 2.22; C28 1.24 0.80 2.08; H29 2.08 1.47 2.34; C30 -0.11 1.36 2.19; H31 -0.26 2.42 2.45; C32 -1.26 0.47 1.84; H33 -2.24 0.88 2.16; C34 -1.06 -0.98 2.17; H35 -1.89 -1.58 2.58; C36 0.31 -1.52 2.27; H37 0.43 -2.57 2.50; O38 5.21 -0.29 1.33; Mo(s) 3.69 -1.33 0.07; Mo(s) 1.03 -1.30 -0.12; Mo(s) 0.04 1.36 -0.04; Mo(s) -2.68 1.34 -0.15; Mo(s) -1.74 -1.26 -0.02; Mo(s) 5.39 1.35 0.04; Mo(s) 6.48 -1.26 0.00; O(l) 0.40 -4.76 1.12; O(l) 7.97 -0.35 1.13; O(l) 0.65 4.77 1.14"}}, "notes": ["Some of the clean face's values are from a cell of another width."], "run_times": ["a search for a fragment's layers with the learned potential PET-MAD (137 atoms): 3,365 s on 16 vCPUs (AMD EPYC).", "anneals by molecular dynamics, and relaxations with a learned potential, and not DFT (108 atoms): 168 s on one shared H100.", "relaxations with a learned potential, and not DFT (108 atoms): 2 s on one shared H100.", "rev-vdW-DF2 relaxation of a slab in our DFT code, 4 runs (108 atoms): 84 to 111 s each on 16 vCPUs (AMD EPYC).", "rev-vdW-DF2 single point on a slab in our DFT code, with a search for lower electronic states, 2 runs (108 atoms): 61 to 362 s each on 16 vCPUs (AMD EPYC).", "a search for a fragment's poses with the learned potential PET-MAD (137 atoms): 719 s on 16 vCPUs (AMD EPYC).", "a search for a step's saddles with the learned potential PET-MAD, 2 runs (138 to 146 atoms): 2,786 to 4,883 s each on 16 vCPUs (AMD EPYC, Intel Xeon).", "a search for a fragment's poses among spectators with the learned potential PET-MAD (145 atoms): 660 s on 16 vCPUs (Intel Xeon).", "rev-vdW-DF2 search for a saddle and its ends in our DFT code, with the learned potential PET-MAD choosing the steps (146 atoms): 5,983 s on 16 vCPUs (Intel Xeon).", "a run of our DFT code that needed more memory, 2 runs (108 to 146 atoms): 223 to 368 s each on 16 vCPUs (AMD EPYC).", "rev-vdW-DF2 single point on a slab in our DFT code, with a search for lower electronic states, 2 runs (108 to 146 atoms): 267 to 670 s each on 32 vCPUs (AMD EPYC, Intel Xeon).", "r²SCAN+rVV10 single point on a slab in our DFT code, with a search for lower electronic states, 2 runs (108 to 146 atoms): 394 to 431 s each on 16 vCPUs (AMD EPYC).", "optB88-vdW single point on a slab in our DFT code, with a search for lower electronic states, 2 runs (108 to 146 atoms): 109 to 504 s each on 16 vCPUs (AMD EPYC, Intel Xeon).", "RPBE single point on a slab in our DFT code, with a search for lower electronic states, 2 runs (108 to 146 atoms): 138 to 167 s each on 16 vCPUs (AMD EPYC, Intel Xeon).", "rev-vdW-DF2 force constants of an adsorbate by finite differences in our DFT code, 7 runs (146 atoms): 1,473 to 7,231 s each on 16 vCPUs (AMD EPYC, Intel Xeon)."]}